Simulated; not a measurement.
{"series": "Ru adatoms at steps of Mg", "what_changes": "the step", "about": "These values are gathered from the members' own records, and the series may have further members that aren't given here. A pair of members is compared in the methods that have both. The methods disagree on it if two put it in opposite orders, each by more than any stated margin, and it's otherwise too close to tell if one is within that margin. Signs are counted likewise. A percentage is null where the mean size is within the margin. Agreement between methods doesn't show that they're right.", "quantities": [{"quantity": "energy at the step's foot, from the terrace, in eV", "methods_and_checks": ["Plane-wave PAW in the DFT code. Sites and paths were searched on a learned potential that was corrected to each member's first method, and were converged in every semilocal one, while any hybrid's values are single points. The steps lie only four to six rows apart, and wider terraces weren't tried. That, the slab's thinness and its k-mesh can each move a small value by a large part of itself. It is negative where the step's foot binds the adatom more strongly than the terrace does. It wasn't checked against measurements."], "members": [{"member": "a B step (with a triangular microfacet) of Mg(0001)", "note": "Its own record lists a doubt, and the adatom is only metastable on the surface.", "r²SCAN+rVV10": -1.235, "PBEsol": -1.502, "RPBE": -1.216}, {"member": "an A step (with a square microfacet) of Mg(0001)", "note": "Its own record lists a doubt, and the adatom is only metastable on the surface.", "r²SCAN+rVV10": -1.25, "PBEsol": -1.486, "RPBE": -1.24}], "agreement": {"margin": 0.02, "all methods": {"on_each_member's_sign": {"agree": 2, "disagree": 0}, "on_each_pair's_order": {"agree": 0, "disagree": 0, "too_close_to_tell": 1}}, "PBEsol against r²SCAN+rVV10": {"on_each_member's_sign": {"agree": 2, "disagree": 0}, "on_each_pair's_order": {"agree": 0, "disagree": 0, "too_close_to_tell": 1}, "mean_difference": -0.251, "mean_absolute_difference_as_percent_of_the_mean_size": 20.2, "mean_absolute_difference_in_changes_between_members_as_percent_of_their_mean_size": null}, "RPBE against r²SCAN+rVV10": {"on_each_member's_sign": {"agree": 2, "disagree": 0}, "on_each_pair's_order": {"agree": 0, "disagree": 0, "too_close_to_tell": 1}, "mean_difference": 0.0145, "mean_absolute_difference_as_percent_of_the_mean_size": 1.2, "mean_absolute_difference_in_changes_between_members_as_percent_of_their_mean_size": null}}}, {"quantity": "adsorption energy at the step's foot, in eV", "methods_and_checks": ["Plane-wave PAW in the DFT code. Sites and paths were searched on a learned potential that was corrected to each member's first method, and were converged in every semilocal one, while any hybrid's values are single points. The steps lie only four to six rows apart, and wider terraces weren't tried. That, the slab's thinness and its k-mesh can each move a small value by a large part of itself. An adsorption energy is from the clean slab and the free atom, and is negative where the atom binds. Against 26 measured adsorption energies of metal atoms, nearly all on metals, r²SCAN+rVV10's median error is 26% (0.53 eV; always guessing the measured median gives 15%), and it binds too strongly in 21. That misses our mark of 10%."], "members": [{"member": "a B step (with a triangular microfacet) of Mg(0001)", "note": "Its own record lists a doubt, and the adatom is only metastable on the surface.", "r²SCAN+rVV10": -4.417, "PBEsol": -5.557, "RPBE": -4.21}, {"member": "an A step (with a square microfacet) of Mg(0001)", "note": "Its own record lists a doubt, and the adatom is only metastable on the surface.", "r²SCAN+rVV10": -4.512, "PBEsol": -5.629, "RPBE": -4.295}], "agreement": {"margin": 0.02, "all methods": {"on_each_member's_sign": {"agree": 2, "disagree": 0}, "on_each_pair's_order": {"agree": 1, "disagree": 0}}, "PBEsol against r²SCAN+rVV10": {"on_each_member's_sign": {"agree": 2, "disagree": 0}, "on_each_pair's_order": {"agree": 1, "disagree": 0}, "mean_difference": -1.13, "mean_absolute_difference_as_percent_of_the_mean_size": 25.3, "mean_absolute_difference_in_changes_between_members_as_percent_of_their_mean_size": 24.2}, "RPBE against r²SCAN+rVV10": {"on_each_member's_sign": {"agree": 2, "disagree": 0}, "on_each_pair's_order": {"agree": 1, "disagree": 0}, "mean_difference": 0.212, "mean_absolute_difference_as_percent_of_the_mean_size": 4.7, "mean_absolute_difference_in_changes_between_members_as_percent_of_their_mean_size": 10.5}}}]}